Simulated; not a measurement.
{"title": "On amorphous AlF₃, Hhfac hands one hfac to one Al atom, and leaves with one of the surface's halogen atoms", "sort": "barrier of a ligand exchange", "process": "A model of a step in thermal atomic layer etching. Materials and reagents are varied systematically, so this pair needn't be a known or workable etch.", "equation": "F* + Hhfac → hfac* + HF", "notation": "A star marks what is bound to the surface. Each gas is the one written molecule, though some would condense or form dimers, as those of Al and Ga do strongly. hfac is hexafluoroacetylacetonate.", "surface": "amorphous AlF₃. The reacting atom is one of the top Al atoms, chosen for its low coordination. It starts with 5 F as neighbours, of which 1 F is terminal. Only paths that hand the ligand to that atom were searched.", "series": [{"series": "On fluorides and fluorinated surfaces, Hhfac hands one hfac to a metal atom, and leaves with one of the surface's halogen atoms", "what_changes": "the surface", "here": "amorphous AlF₃"}, {"series": "On surfaces of AlF₃, Hhfac hands one hfac to a metal atom, and leaves with one of the surface's halogen atoms", "what_changes": "the face or the site", "here": "amorphous AlF₃"}, {"series": "On amorphous AlF₃, HL hands one L to one Al atom, and leaves with one of the surface's halogen atoms", "what_changes": "the ligand L", "here": "hfac"}], "method": {"slab": "The slab is the lowest of 16 melts that were quenched within about 25 ps by the learned potential PET-MAD with D3(BJ). Both its sides were relaxed in r²SCAN+rVV10 before its lowest atoms were held. For this record DFT relaxed all but the 46 held atoms of the slab's 104 (Al₂₆F₇₈), in a periodic cell of 11.80 by 11.80 Å at 90° (1.39 nm²) that is 27.5 Å high.", "dft": "Plane-wave PAW DFT, with a cutoff of 570 eV (around which the plane waves fade out), the Γ point alone, Gaussian smearing of 0.02 eV and a dipole correction. Each gas is one molecule in a box, at the same cutoff. Structures were converged on r²SCAN+rVV10's own forces, to 0.03 eV/Å unless a doubt says otherwise, by our optimiser, in which a learned potential only chooses the next point. Each energy is then a single point with a search for lower electronic states, magnetic ones included. The values in HSE06-D3(BJ), rev-vdW-DF2, RPBE and ωB97M-V are such single points on r²SCAN+rVV10's structures, and not those methods' own minima or saddles. RPBE has no dispersion term, so can put a state that dispersion binds, as it does a large adsorbed molecule, far too high.", "search": "Paths were searched with the potential PET-MAD (PET-MAD-S 1.6, learned from r²SCAN without spin), with D3(BJ) added. From 30 choices of reacting atoms it relaxed 282 poses with the bonds half made, tried to climb from 49 of them to saddles, and drove the bonds from 20 other starts, and found 11 paths, repeats included. The choices were of these sorts: H goes to a terminal F of the same Al atom; H goes to a bridging F of the same Al atom; H goes to a bridging F that isn't bonded to that Al atom. 3 of the lowest paths were then tried in DFT. The record gives one that runs downhill from the gas if there is one, and otherwise the lowest, preferring those without side reactions. Each saddle has a negative curvature in DFT, and was followed down on both sides. A lower path, or another reaction altogether, may exist. Any barrier between the gas and the path's start wasn't searched for in DFT. Where a path's products lie above its saddle, it was ranked mostly by their energy in the potential. The potential also searched for deeper bound states, from about 30 starts in which the ligand had already passed. By the potential, none was deep enough for its rise to the products to exceed the path's largest.", "zero_point_terms": "They are harmonic, from the vibrations of 11 atoms at and around the reacting bonds, with all the others held. None is given for a value whose free molecule isn't wholly among those atoms.", "warnings": "The optimiser's points go through the program's interface for dynamics, which can warn of a trajectory's energy whenever the search jumps to an unrelated structure. A real change of electronic state at a given structure shows against its single point, and is then listed as a doubt."}, "known_errors": ["This sort missed our check against the temperatures at which chlorosilanes begin to exchange Cl for F on fluoride powders, which tests only an order. Over 14 cases, the path's highest point over the free reagent in r²SCAN+rVV10 put 16 of 22 like pairs (73%) in the measured order, where the mark was 75% and chance gives 50%. No other reagent or sort of surface was tested. Si(CH₃)₄, which doesn't react, lay above SiCl₄ on 5 of the 5 fluorides that have both values, where the mark was 5 of 6. No single step's measured barrier was found.", "A search with twice the effort and another seed led DFT to a highest saddle or a product over 0.1 eV lower in 8 of 28 repeated cases (by up to 1.19 eV), and to another sort of outcome in 3. On bare oxides alone, it found a lower one in 4 of 7. A finer k-mesh changed 14 cases' energies by 0.003 eV on average (0.4% of their mean size), and by at most 0.01.", "Molecules and crystals passed our check of the changes between like cases, against measured or tabulated enthalpies, which include the vibrations that these energies lack. r²SCAN+rVV10's mean errors, with their shares of the enthalpies' mean size, were 0.17 eV (5%) for 19 sublimations of halides, 0.10 eV (9%) for 13 gaseous dimers and adducts, 0.31 eV (33%) for 9 gas reactions that each exchange two to four F for Cl (half of it from InF₃ alone) and 0.33 eV (35%) for 4 reactions that form gaseous acetylacetonates. In the first two groups its values mostly lie above the enthalpies. On r²SCAN+rVV10's structures the four shares were 4, 8, 50 and 52% in HSE06-D3(BJ); 11, 10, 39 and 46% in rev-vdW-DF2; 43, 42, 41 and 53% in RPBE; 4, 5, 35 and 24% in ωB97M-V.", "Energies are electronic ones, extrapolated to no smearing, with no zero-point, thermal or entropy terms and no spin–orbit coupling. They hold for this slab and coverage, and the slab's size wasn't varied for this case."], "doubts": ["An amorphous surface has many unlike sites, and this is one site of one small model.", "Some of these results are doubtful; see the notes after them."], "reacting_bonds": {"site_and_mechanism": "H goes to a terminal F of the same Al atom", "bonds_to_form": ["O106–Al17", "H105–F99"], "bonds_to_break": ["H105–O118"], "bonds_free_to_break_or_stay": ["F99–Al17"]}, "outcome": "Two saddles were found on the path. The step's largest rise is from the adsorbed complex to the products apart.", "values": [{"quantity": "barrier", "definition": "The energy of saddle 2 less that of the adsorbed complex. It's the path's largest rise from a minimum to a later saddle. The path itself starts 0.67 eV above the latter, and no barrier between those two was calculated.", "eV": {"r²SCAN+rVV10": 1.68, "HSE06-D3(BJ)": 1.7, "rev-vdW-DF2": 1.65, "RPBE": 1.64, "ωB97M-V": 1.6}, "agreement": "The slab's 4 methods with dispersion span 0.10 eV, or 6% of r²SCAN+rVV10's value.", "zero_point_term_to_add_eV": {"r²SCAN+rVV10": -0.05}}, {"quantity": "saddle's energy from the gas", "definition": "The energy of saddle 2 less that of the reactants apart. It's negative where the saddle lies below the gas's level.", "eV": {"r²SCAN+rVV10": -0.13, "HSE06-D3(BJ)": 0.16, "rev-vdW-DF2": 0.19, "RPBE": 1.27, "ωB97M-V": -0.09}, "agreement": "The slab's 4 methods with dispersion disagree on the sign, and span 0.32 eV, at least twice the size of r²SCAN+rVV10's value. RPBE, without dispersion, has the opposite sign to r²SCAN+rVV10."}, {"quantity": "reverse barrier", "definition": "The energy of saddle 2 less that of the path's end. It's the largest such rise on the way back from the path's end.", "eV": {"r²SCAN+rVV10": 0.07, "HSE06-D3(BJ)": 0.11, "rev-vdW-DF2": 0.09, "RPBE": 0.15, "ωB97M-V": 0.08}, "agreement": "The slab's 4 methods with dispersion span 0.04 eV.", "zero_point_term_to_add_eV": {"r²SCAN+rVV10": -0.02}}, {"quantity": "largest rise", "definition": "Each method's own largest rise from one state to a later one, between the reactants and the products, among the states that it calculated. In r²SCAN+rVV10 it's from the adsorbed complex to the products apart.", "eV": {"r²SCAN+rVV10": 2.13, "HSE06-D3(BJ)": 2.04, "rev-vdW-DF2": 2.01, "RPBE": 1.71, "ωB97M-V": 1.97}, "agreement": "The slab's 4 methods with dispersion span 0.16 eV, or 8% of r²SCAN+rVV10's value.", "zero_point_term_to_add_eV": {"r²SCAN+rVV10": -0.11}}, {"quantity": "adsorption energy", "definition": "The energy of the adsorbed complex less that of the reactants apart. It's negative where the gas binds, before it reacts. Only places near the reacting sites were searched.", "eV": {"r²SCAN+rVV10": -1.8, "HSE06-D3(BJ)": -1.55, "rev-vdW-DF2": -1.46, "RPBE": -0.37, "ωB97M-V": -1.69}, "agreement": "The slab's 4 methods with dispersion agree on the sign, and span 0.34 eV, or 19% of r²SCAN+rVV10's value. RPBE, without dispersion, has the same sign as r²SCAN+rVV10."}, {"quantity": "reaction energy", "definition": "The energy of the products apart less that of the reactants apart. It's negative where the step releases energy. The surface after was relaxed from this path's end, and may not be in its lowest form.", "eV": {"r²SCAN+rVV10": 0.33, "HSE06-D3(BJ)": 0.49, "rev-vdW-DF2": 0.55, "RPBE": 1.34, "ωB97M-V": 0.28}, "agreement": "The slab's 4 methods with dispersion agree on the sign, and span 0.27 eV, or 82% of r²SCAN+rVV10's value. RPBE, without dispersion, has the same sign as r²SCAN+rVV10."}, {"quantity": "reaction energy before anything leaves", "definition": "The energy of the path's end less that of the reactants apart.", "eV": {"r²SCAN+rVV10": -0.19, "HSE06-D3(BJ)": 0.05, "rev-vdW-DF2": 0.1, "RPBE": 1.11, "ωB97M-V": -0.17}, "agreement": "The slab's 4 methods with dispersion disagree on the sign, and span 0.29 eV, or 153% of r²SCAN+rVV10's value. RPBE, without dispersion, has the opposite sign to r²SCAN+rVV10."}, {"quantity": "desorption energy of what leaves", "definition": "The energy of the products apart less that of the path's end. It includes the surface's relaxation afterwards, and no barrier to it was searched for.", "eV": {"r²SCAN+rVV10": 0.52, "HSE06-D3(BJ)": 0.44, "rev-vdW-DF2": 0.44, "RPBE": 0.23, "ωB97M-V": 0.45}, "agreement": "The slab's 4 methods with dispersion agree on the sign, and span 0.08 eV, or 15% of r²SCAN+rVV10's value. RPBE, without dispersion, has the same sign as r²SCAN+rVV10.", "zero_point_term_to_add_eV": {"r²SCAN+rVV10": -0.08}}, {"quantity": "reaction energy once the surface has settled", "definition": "The same equation's energy, with the surface after in the lowest form that a separate search found for the ligand on that atom. It was relaxed by DFT, at a cutoff of 570 eV throughout, and no path to it was calculated. This record's doubts don't cover that form.", "eV": {"r²SCAN+rVV10": -0.4, "rev-vdW-DF2": -0.27, "RPBE": 0.28, "HSE06-D3(BJ)": -0.31, "ωB97M-V": -0.45}, "agreement": "The slab's 4 methods with dispersion agree on the sign, and span 0.18 eV, or 45% of r²SCAN+rVV10's value. RPBE, without dispersion, has the opposite sign to r²SCAN+rVV10."}], "rate_constants": {"about": "log₁₀ of rates in s⁻¹ over one saddle at one site, by harmonic transition-state theory. Each takes its method's energies, and r²SCAN+rVV10's quantum vibrations of the atoms that the zero-point terms cover, with those under 50 cm⁻¹ raised to that. The spread is that of the methods with dispersion. It isn't the whole error, since tunnelling, other paths, anharmonic motion and the other atoms' entropy are left out. None is given where a barrier is too low for the theory, or from a molecule that the method binds by under 3kT. They haven't been checked against measurements, and aren't rates of growth or etching.", "tables": [{"of": "From the adsorbed complex over saddle 2. The molecule can desorb instead, so this doesn't rank gases by how readily they react. The products lie above this saddle, so the whole step can be far slower.", "rates": [{"celsius": 150, "log10_per_second": {"r²SCAN+rVV10": -6.3, "HSE06-D3(BJ)": -6.6, "rev-vdW-DF2": -6.0, "RPBE": -5.9, "ωB97M-V": -5.4}, "spread_in_decades": 1.2}, {"celsius": 250, "log10_per_second": {"r²SCAN+rVV10": -2.5, "HSE06-D3(BJ)": -2.7, "rev-vdW-DF2": -2.3, "RPBE": -2.1, "ωB97M-V": -1.8}, "spread_in_decades": 0.9}, {"celsius": 350, "log10_per_second": {"r²SCAN+rVV10": 0.1, "HSE06-D3(BJ)": -0.1, "rev-vdW-DF2": 0.3, "RPBE": 0.4, "ωB97M-V": 0.7}, "spread_in_decades": 0.8}]}, {"of": "Backwards from the path's end over saddle 2. The molecule can desorb instead, so this doesn't rank gases by how readily they react.", "rates": [{"celsius": 150, "log10_per_second": {"r²SCAN+rVV10": 11.8, "HSE06-D3(BJ)": 11.3, "rev-vdW-DF2": 11.5, "RPBE": 10.7, "ωB97M-V": 11.6}, "spread_in_decades": 0.5}, {"celsius": 250, "log10_per_second": {"r²SCAN+rVV10": 11.9, "HSE06-D3(BJ)": 11.5, "rev-vdW-DF2": 11.7, "RPBE": 11.1, "ωB97M-V": 11.8}, "spread_in_decades": 0.4}, {"celsius": 350, "log10_per_second": {"r²SCAN+rVV10": 12.0, "HSE06-D3(BJ)": 11.7, "rev-vdW-DF2": 11.9, "RPBE": null, "ωB97M-V": 11.9}, "spread_in_decades": 0.3}]}]}, "notes": ["Where two minima follow each other on the path, the saddle between them wasn't located. They can differ in conformation or in bonding."], "states": {"about": "All of these are r²SCAN+rVV10's, unless a key names another method. An atom's number is its place in the cell, and a bonded neighbour is any atom within about 1.3 times the sum of the covalent radii, which at a saddle can be a mere contact. Energies count from the surface before the step, with any arriving gas far away. An imaginary wavenumber is from DFT's curvature along a direction that the optimiser's model gave, so its size is a lower limit. Stiff vibrations are the harmonic ones above 1300 cm⁻¹, of the atoms around the reacting bonds alone. A slab's gap and edges are those of the whole thin slab at its k-points, surface states and underside included, so they aren't the material's own. Where a molecule has no bound empty level, its LUMO is a state of its box. The dipole is the whole cell's, and is positive where its positive end is on top.", "in_order": [{"state": "the surface before the step", "is": "a minimum", "lengths_Å": {"F99–Al17": 1.64}, "bonded_neighbours_Å": {"Al17": "F99 1.64, F79 1.80, F37 1.80, F102 1.83, F95 1.86", "F99": "Al17 1.64"}, "bader_charges_e": {"Al17": 2.64, "F99": -0.86}, "gap_eV": {"r²SCAN+rVV10": 6.56, "HSE06-D3(BJ)": 7.94}, "band_edges_from_the_vacuum_eV": {"r²SCAN+rVV10": {"highest_filled": -9.36, "lowest_empty": -2.8}, "HSE06-D3(BJ)": {"highest_filled": -10.57, "lowest_empty": -2.63}}, "dipole_e_Å": 0.62}, {"state": "the arriving gas", "is": "a molecule of C₅H₂O₂F₆", "lengths_Å": {"H105–O118": 1.01}, "stiff_vibrations_per_cm": [1388, 1543, 1665, 2895], "bonded_neighbours_Å": {"H105": "O118 1.01", "O106": "C107 1.23", "O118": "H105 1.01, C113 1.31"}, "bader_charges_e": {"H105": 0.65, "O106": -1.15, "O118": -1.16}, "homo_lumo_gap_eV": {"r²SCAN+rVV10": 3.76, "HSE06-D3(BJ)": 4.67}}, {"state": "the adsorbed complex", "is": "a minimum off the path, the lowest that was found with the gas whole, which may lie at another site", "energy_eV": -1.8, "lengths_Å": {"H105–O118": 1.02, "O106–Al19": 1.87, "H105–F64": 1.46}, "stiff_vibrations_per_cm": [1301, 1508, 1640, 2765], "bonded_neighbours_Å": {"Al19": "F27 1.78, F71 1.80, F40 1.80, F58 1.82, F74 1.84, O106 1.87", "F64": "Al8 1.74", "H105": "O118 1.02", "O106": "C107 1.25, Al19 1.87", "O118": "H105 1.02, C113 1.28"}, "bader_charges_e": {"Al19": 2.66, "F64": -0.84, "H105": 0.69, "O106": -1.3, "O118": -1.2, "sum over the atoms from the gas": -0.01}, "gap_eV": {"r²SCAN+rVV10": 3.32, "HSE06-D3(BJ)": 4.22}, "dipole_e_Å": 1.3, "other_bonds_since_the_reactants": "Al19–O106 formed"}, {"state": "the path's start", "is": "a minimum", "energy_eV": -1.13, "lengths_Å": {"O106–Al17": 3.28, "H105–F99": 2.58, "H105–O118": 1.0, "F99–Al17": 1.64}, "other_bonds_since_the_reactants": "Al19–F117 formed"}, {"state": "saddle 1", "is": "a saddle", "energy_eV": -0.88, "lengths_Å": {"O106–Al17": 2.19, "H105–F99": 1.94, "H105–O118": 0.99, "F99–Al17": 1.68}, "angles_deg": {"F99–Al17–O106": 79, "O118–H105–F99": 156, "Al17–F99–H105": 97}, "imaginary_wavenumber_per_cm": 55, "stiff_vibrations_per_cm": [1352, 1460, 1661, 3379], "bonded_neighbours_Å": {"Al17": "F99 1.68, F79 1.80, F37 1.80, F102 1.89, F95 1.95, O106 2.19", "F99": "Al17 1.68", "H105": "O118 0.99", "O106": "C107 1.23, Al17 2.19", "O118": "H105 0.99, C113 1.30"}, "bader_charges_e": {"Al17": 2.65, "F99": -0.86, "H105": 0.67, "O106": -1.23, "O118": -1.15}, "gap_eV": {"r²SCAN+rVV10": 3.43, "HSE06-D3(BJ)": 4.35}, "dipole_e_Å": 1.44, "other_bonds_since_the_reactants": "Al19–F117 formed"}, {"state": "intermediate 1", "is": "a minimum", "energy_eV": -0.9, "lengths_Å": {"O106–Al17": 1.99, "H105–F99": 1.66, "H105–O118": 1.0, "F99–Al17": 1.7}, "other_bonds_since_the_reactants": "Al19–F117 formed"}, {"state": "intermediate 2", "is": "a minimum", "energy_eV": -0.88, "lengths_Å": {"O106–Al17": 1.95, "H105–F99": 1.56, "H105–O118": 1.01, "F99–Al17": 1.72}, "other_bonds_since_the_reactants": "Al19–F117 formed"}, {"state": "saddle 2", "is": "a saddle", "energy_eV": -0.13, "lengths_Å": {"O106–Al17": 1.75, "H105–F99": 0.94, "H105–O118": 2.06, "F99–Al17": 2.97}, "angles_deg": {"F99–Al17–O106": 65, "O118–H105–F99": 142, "Al17–F99–H105": 102}, "imaginary_wavenumber_per_cm": 86, "stiff_vibrations_per_cm": [1484, 1721, 3808], "bonded_neighbours_Å": {"Al17": "O106 1.75, F79 1.78, F37 1.79, F102 1.82, F95 1.86", "F99": "H105 0.94", "H105": "F99 0.94", "O106": "C107 1.29, Al17 1.75", "O118": "C113 1.22"}, "bader_charges_e": {"Al17": 2.65, "F99": -0.76, "H105": 0.75, "O106": -1.36, "O118": -1.15}, "gap_eV": {"r²SCAN+rVV10": 3.55, "HSE06-D3(BJ)": 4.45}, "dipole_e_Å": 1.19, "other_bonds_since_the_reactants": "Al19–F117 formed"}, {"state": "intermediate 3", "is": "a minimum", "energy_eV": -0.18, "lengths_Å": {"O106–Al17": 1.74, "H105–F99": 0.94, "H105–O118": 2.68, "F99–Al17": 3.82}, "other_bonds_since_the_reactants": "Al19–F117 formed"}, {"state": "the path's end", "is": "a minimum", "energy_eV": -0.19, "lengths_Å": {"O106–Al17": 1.74, "H105–F99": 0.94, "H105–O118": 2.57, "F99–Al17": 4.52}, "stiff_vibrations_per_cm": [1479, 1740, 3697], "bonded_neighbours_Å": {"Al17": "O106 1.74, F79 1.78, F37 1.79, F102 1.80, F95 1.85", "F99": "H105 0.94", "H105": "F99 0.94", "O106": "C107 1.30, Al17 1.74", "O118": "C113 1.21"}, "bader_charges_e": {"Al17": 2.64, "F99": -0.77, "H105": 0.75, "O106": -1.38, "O118": -1.15}, "gap_eV": {"r²SCAN+rVV10": 3.6, "HSE06-D3(BJ)": 4.51}, "dipole_e_Å": 0.97, "other_bonds_since_the_reactants": "Al19–F117 formed"}, {"state": "the surface after the step", "is": "a minimum", "lengths_Å": {"O106–Al17": 1.74}, "stiff_vibrations_per_cm": [1471, 1750], "bonded_neighbours_Å": {"Al17": "O106 1.74, F79 1.78, F37 1.79, F102 1.80, F95 1.85", "O106": "C107 1.30, Al17 1.74", "O118": "C113 1.21"}, "bader_charges_e": {"Al17": 2.64, "O106": -1.38, "O118": -1.13}, "gap_eV": {"r²SCAN+rVV10": 3.71, "HSE06-D3(BJ)": 4.63}, "band_edges_from_the_vacuum_eV": {"r²SCAN+rVV10": {"highest_filled": -7.68, "lowest_empty": -3.97}, "HSE06-D3(BJ)": {"highest_filled": -8.21, "lowest_empty": -3.58}}, "dipole_e_Å": 1.21, "other_bonds_since_the_reactants": "Al19–F117 formed"}, {"state": "the leaving gas", "is": "a molecule of HF", "lengths_Å": {"H105–F99": 0.92}, "stiff_vibrations_per_cm": [4093], "bonded_neighbours_Å": {"F99": "H105 0.92", "H105": "F99 0.92"}, "bader_charges_e": {"F99": -0.72, "H105": 0.72}, "homo_lumo_gap_eV": {"r²SCAN+rVV10": 9.74, "HSE06-D3(BJ)": 10.74}}]}, "structures": {"about": "Positions in Å of the reacting groups and the atoms that hold them, with the vacuum along +z. The minima and saddles are r²SCAN+rVV10's. The slab is periodic in its plane, so two bonded atoms may be printed a cell apart.", "the path's start": "Al17 8.89 16.94 15.00; Al19 14.77 16.71 14.24; F37 7.12 16.94 14.75; F79 10.68 17.09 14.82; F95 8.90 18.78 14.82; F99 8.92 16.31 16.52; F102 8.97 15.67 13.68; H105 11.23 17.09 17.34; O106 10.46 18.60 17.36; C107 11.41 19.37 17.40; C108 11.09 20.89 17.38; F109 10.76 21.25 16.12; F110 10.05 21.15 18.17; F111 12.12 21.63 17.78; C112 12.78 18.95 17.45; C113 13.02 17.61 17.40; C114 14.43 17.08 17.42; F115 15.36 18.00 17.43; F116 14.64 16.19 18.36; F117 14.65 16.32 16.19; O118 12.13 16.65 17.35; H119 13.58 19.66 17.46", "saddle 1": "Al17 8.94 16.86 15.10; Al19 14.77 16.69 14.21; F37 7.16 16.99 14.88; F79 10.69 17.05 14.76; F95 8.94 18.78 14.76; F99 9.08 15.55 16.15; F102 8.94 15.76 13.57; H105 10.77 16.07 16.96; O106 9.56 17.85 16.96; C107 10.44 18.70 17.12; C108 10.02 20.18 17.27; F109 10.47 20.89 16.23; F110 8.70 20.30 17.33; F111 10.55 20.70 18.39; C112 11.84 18.45 17.16; C113 12.35 17.18 17.17; C114 13.85 16.99 17.37; F115 14.52 18.11 17.48; F116 14.11 16.19 18.38; F117 14.42 16.31 16.24; O118 11.75 16.03 17.12; H119 12.53 19.29 17.19", "saddle 2": "Al17 8.92 16.97 15.00; Al19 14.74 16.71 14.23; F37 7.14 16.93 14.83; F79 10.67 17.12 14.75; F95 8.93 18.82 14.81; F99 9.33 14.23 16.08; F102 8.96 15.68 13.71; H105 10.24 14.23 16.28; O106 9.08 16.87 16.74; C107 9.86 17.47 17.58; C108 9.07 18.43 18.49; F109 8.43 19.34 17.74; F110 8.14 17.74 19.16; F111 9.83 19.07 19.37; C112 11.21 17.38 17.75; C113 12.11 16.48 17.08; C114 13.62 16.86 17.29; F115 13.86 18.15 17.32; F116 14.12 16.28 18.36; F117 14.41 16.33 16.21; O118 11.88 15.47 16.45; H119 11.65 18.08 18.45", "the path's end": "Al17 8.93 16.95 14.96; Al19 14.76 16.73 14.23; F37 7.15 16.93 14.80; F79 10.69 17.15 14.76; F95 8.92 18.80 14.84; F99 10.22 13.66 17.76; F102 8.97 15.65 13.71; H105 10.82 13.25 17.17; O106 9.11 16.36 16.58; C107 9.83 16.75 17.59; C108 8.95 17.41 18.65; F109 8.31 18.46 18.10; F110 8.03 16.55 19.09; F111 9.64 17.86 19.70; C112 11.18 16.70 17.78; C113 12.19 16.10 16.95; C114 13.61 16.69 17.25; F115 13.64 18.00 17.29; F116 14.16 16.19 18.33; F117 14.52 16.32 16.19; O118 12.10 15.22 16.12; H119 11.53 17.22 18.66"}, "notes_on_the_results": {"doubts": ["The path's start lies 0.67 eV above the adsorbed complex. No path up to it was converged, so a higher saddle may lie there.", "Another proposed path, which might be lower, came to nothing in DFT. The path has a hump, at which no saddle was found.", "In the adsorbed complex, from which the barrier counts, the gas is bonded to Al19 and not to the reacting site. It binds there by 1.80 eV in r²SCAN+rVV10, so much of that value may be its release, and not the reaction's own barrier.", "This path leaves the surface 0.73 eV above its lowest form, so its reaction energy, and any rise to its products, overstate what the exchange has to cost."]}, "run_times": ["search for a molecule's low forms with the learned potential OrbMol-v2, 2 runs (2 to 15 atoms): 16 to 82 s each on 8 vCPUs (AMD EPYC).", "search for the step's paths with the learned potential PET-MAD and D3(BJ) (119 atoms): 15,253 s on 16 vCPUs (AMD EPYC).", "r²SCAN+rVV10 relaxation, with the learned potential PET-MAD choosing the steps, 8 runs (104 to 119 atoms): 37 to 132 s each on 16 vCPUs (AMD EPYC, Intel Xeon).", "r²SCAN+rVV10 single point, with a search for lower electronic states, 15 runs (104 to 119 atoms): 44 to 320 s each on 16 vCPUs (AMD EPYC, Intel Xeon).", "r²SCAN+rVV10 relaxation of a molecule in the DFT code, with the learned potential PET-MAD choosing the steps, 3 runs (2 to 15 atoms): 15 to 44 s each on 8 vCPUs (AMD EPYC, Intel Xeon).", "r²SCAN+rVV10 single point of a molecule in the DFT code, with a search for lower electronic states, 4 runs (2 to 15 atoms): 14 to 38 s each on 8 vCPUs (AMD EPYC, Intel Xeon).", "r²SCAN+rVV10 search for saddles and their ends in the DFT code, with the learned potential PET-MAD choosing the steps (119 atoms): 4,496 s on 16 vCPUs (AMD EPYC).", "rev-vdW-DF2 single point of a molecule in the DFT code, with a search for lower electronic states, 3 runs (2 to 15 atoms): 14 to 22 s each on 8 vCPUs (AMD EPYC).", "RPBE single point of a molecule in the DFT code, with a search for lower electronic states, 3 runs (2 to 15 atoms): 8 to 12 s each on 8 vCPUs (AMD EPYC).", "HSE06-D3(BJ) single point of a molecule in the DFT code, with a search for lower electronic states, 2 runs (15 atoms): 17 to 19 s each on one H200.", "ωB97M-V single point of a molecule in the DFT code, with a search for lower electronic states, 2 runs (15 atoms): 18 to 22 s each on one H200.", "HSE06-D3(BJ) single point of a molecule in the DFT code, with a search for lower electronic states, 2 runs (2 atoms): 13 to 19 s each on 8 vCPUs (AMD EPYC).", "ωB97M-V single point of a molecule in the DFT code, with a search for lower electronic states, 2 runs (2 atoms): 36 to 66 s each on 8 vCPUs (AMD EPYC).", "rev-vdW-DF2 single point, with a search for lower electronic states, 3 runs (104 to 117 atoms): 31 to 259 s each on 16 vCPUs (AMD EPYC, Intel Xeon).", "RPBE single point, with a search for lower electronic states, 3 runs (104 to 117 atoms): 21 to 37 s each on 16 vCPUs (AMD EPYC).", "HSE06-D3(BJ) single point, with a search for lower electronic states (104 atoms): 155 s on 16 vCPUs (AMD EPYC).", "ωB97M-V single point, with a search for lower electronic states (104 atoms): 1,062 s on 16 vCPUs (Intel Xeon).", "rev-vdW-DF2 single points on 5 structures in the DFT code, with a search for lower electronic states (119 atoms): 321 s on 16 vCPUs (AMD EPYC).", "RPBE single points on 5 structures in the DFT code, with a search for lower electronic states (119 atoms): 149 s on 16 vCPUs (AMD EPYC).", "HSE06-D3(BJ) single points on 5 structures in the DFT code, with a search for lower electronic states (119 atoms): 2,356 s on 16 vCPUs (Intel Xeon).", "ωB97M-V single points on 5 structures in the DFT code, with a search for lower electronic states (119 atoms): 7,029 s on 16 vCPUs (Intel Xeon).", "r²SCAN+rVV10 force constants by finite differences in the DFT code, 6 runs (104 to 119 atoms): 652 to 1,214 s each on 16 vCPUs (AMD EPYC, Intel Xeon).", "r²SCAN+rVV10 force constants by finite differences in the DFT code, 2 runs (2 to 15 atoms): 41 to 146 s each on 8 vCPUs (AMD EPYC).", "search for bound states with the learned potential PET-MAD and D3(BJ) (119 atoms): 397 s on 16 vCPUs (AMD EPYC).", "HSE06-D3(BJ) single point, with a search for lower electronic states, 2 runs (104 to 117 atoms): 11 to 13 s each on one H200.", "ωB97M-V single point, with a search for lower electronic states, 2 runs (104 to 117 atoms): 33 to 34 s each on one H200.", "search for low forms with the learned potential PET-MAD and D3(BJ) (117 atoms): 1,223 s on 16 vCPUs (AMD EPYC).", "r²SCAN+rVV10 relaxation of a molecule in the DFT code, with the learned potential OrbMol-v2 choosing the steps, 2 runs (2 to 15 atoms): 12 to 27 s each on 16 vCPUs (AMD EPYC).", "r²SCAN+rVV10 single point of a molecule in the DFT code, with a search for lower electronic states (15 atoms): 29 s on 16 vCPUs (AMD EPYC).", "rev-vdW-DF2 single point of a molecule in the DFT code, with a search for lower electronic states (15 atoms): 20 s on 16 vCPUs (AMD EPYC).", "RPBE single point of a molecule in the DFT code, with a search for lower electronic states (15 atoms): 13 s on 16 vCPUs (AMD EPYC)."]}